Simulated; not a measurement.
{"formula": "Zr3Ni2Si4", "space_group": "C2/m", "property": "relaxed structure and formation energy", "method": {"name": "r²SCAN", "program": "dft", "known_error": "On alloys and other crystals with few anions or none in our tests, it missed measured formation enthalpies by 0.05 eV per atom and volumes by 1.5% on average. Its competing phases and elements may have used any of our builds. Put on one zero, their energies agreed within 0.13 meV per atom in nine of ten, but about one magnetic run in fifty ended in another state."}, "notes": ["A learned potential took the relaxation's first steps, and DFT finished it. No distortion of lower symmetry was looked for, except any that an order of spins or orbitals brings, so the crystal may be unstable against one.", "The hull is built from a list of measured and predicted phases of these elements, in the same method. Most of those were relaxed by a learned potential and then loosely by DFT, which in a few left the potential's cell as it was.", "In our tests the cohesive energies of 22 transition metals missed by 0.4 eV per atom on average, and a compound carries its elements' errors in proportion.", "The states at the Fermi level are averaged over about 0.1 eV.", "A label such as Zr1 counts that element's sites, in the structure's order.", "The formation energy is relative to ω-Zr (lower in r²SCAN than its usual form), ferromagnetic fcc Ni and diamond Si.", "Our list of phases has no other structure of this formula, so none was compared."], "structure": {"cell": {"a": 9.692, "b": 3.919, "c": 7.666, "beta": 108.53}, "sites": [["Zr", "2a", 0, 0, 0], ["Zr", "4i", 0.3715, 0, 0.306], ["Ni", "4i", 0.3306, 0, 0.6672], ["Si", "4i", 0.0967, 0, 0.4178], ["Si", "4i", 0.2803, 0, 0.9305]], "relaxed_in": "r²SCAN", "before_relaxation": {"source": "a calculated one from the Alexandria database", "space_group": "C2/m", "cell": {"a": 9.748, "b": 3.941, "c": 7.717, "beta": 108.8}, "sites": [["Zr", "2a", 0, 0, 0], ["Zr", "4i", 0.3712, 0, 0.3064], ["Ni", "4i", 0.3317, 0, 0.6684], ["Si", "4i", 0.0957, 0, 0.4178], ["Si", "4i", 0.2806, 0, 0.931]]}}, "values": {"formation_energy_eV_per_atom": -0.878, "energy_above_hull_meV_per_atom": 27, "cohesive_energy_eV_per_atom": 5.88, "band_gap_eV": 0.0, "states_at_fermi_level_per_eV_per_atom": 0.36, "unenhanced_sommerfeld_coefficient_mJ_per_K2_per_mol_of_atoms": 0.85, "density_g_per_cm3": 6.06, "volume_Å3_per_atom": 15.34, "magnetic_order": "none", "dimensions_of_bonding": 3, "is_polar": false, "nearest_neighbours_Å": {"Ni–Si": 2.22, "Zr–Si": 2.73}, "neighbours": {"Zr1": "8 Si (4 at 2.82, 2 at 2.93 and 2 at 3.04 Å), 4 Ni at 3.22 Å and 6 Zr (4 at 3.57 and 2 at 3.62 Å)", "Zr2": "8 Si at 2.73 to 3.05 Å, 4 Ni (2 at 2.82, 1 at 2.83 and 1 at 2.92 Å) and 4 Zr (1 at 3.22, 2 at 3.57 and 1 at 3.62 Å)", "Ni": "4 Si (1 at 2.22, 2 at 2.25 and 1 at 2.46 Å), 6 Zr at 2.82 to 3.22 Å and 2 Ni at 3.21 Å", "Si1": "3 Ni (2 at 2.25 and 1 at 2.46 Å), 1 Si at 2.57 Å and 6 Zr at 2.83 to 3.05 Å", "Si2": "1 Ni at 2.22 Å, 2 Si at 2.39 Å and 6 Zr at 2.73 to 2.93 Å"}, "lowest_mixture_of_other_formulas": [{"formula": "ZrNi2Si2", "space_group": "I4/mmm", "share_of_atoms": 0.556, "formation_energy_eV_per_atom": -0.844, "structure_is_from": "the Materials Project"}, {"formula": "ZrSi", "space_group": "Cmcm", "share_of_atoms": 0.444, "formation_energy_eV_per_atom": -0.98, "structure_is_from": "the Materials Project"}], "energy_above_that_mixture_meV_per_atom": 27}, "notes_on_the_results": {"notes": ["The relaxed crystal is itself among the listed phases, one from Alexandria.", "No lower state came from starting with parallel or opposed spins."]}, "run_times": {"relaxation_and_ground_state": ["The learned potential PET-OMat, first guess at the structure, which DFT may not use (9 atoms): 9 s on 4 vCPUs (AMD EPYC).", "r²SCAN single point, 3 runs (9 atoms): from 8 s (240 k-points, light settings) to 14 s (72 k-points, spin-polarised) on 4 vCPUs (AMD EPYC), summing to 34 s.", "r²SCAN single point, 10 runs: from 6 s (9 atoms, 240 k-points, spin-polarised, light settings) to 17 s (18 atoms, 120 k-points, spin-polarised, light settings) on 16 vCPUs (AMD EPYC), summing to 1.7 min.", "r²SCAN relaxation (9 atoms, 288 k-points, 5 steps): 9 s on 16 vCPUs (AMD EPYC).", "r²SCAN single point with band energies (9 atoms, 375 k-points, bands at 432 k-points): 14 s on 16 vCPUs (AMD EPYC).", "Together these used 36 vCPU-minutes."]}}